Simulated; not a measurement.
{"series": "Crystals of M(C10H5F7NO)2 (C10H5F7NO is [O-]C(=Cc1ccccn1)C(F)(F)C(F)(F)C(F)(F)F)", "what_changes": "the metal M, or the crystal's form", "about": "These values are gathered from the members' own records, and the series may have further members that aren't given here. A pair of members is compared in the methods that have both. The methods disagree on it if two put it in opposite orders, each by more than any stated margin, and it's otherwise too close to tell if one is within that margin. Signs are counted likewise. A percentage is null where the mean size is within the margin. Agreement between methods doesn't show that they're right.", "quantities": [{"quantity": "the static energy of sublimation, in kJ/mol", "methods_and_checks": ["Plane-wave PAW DFT in VASP 6.6.1, at 520 eV, without spin–orbit coupling. rev-vdW-DF2 relaxed the crystal, with its cell and in its starting symmetry unless a mode at Γ proved clearly unstable, and the free molecule. r²SCAN-D4, r²SCAN+rVV10 and, in all but the dearest crystals, PBE0-D4 are single points on those structures. The compound is taken to stay this crystal and to evaporate whole: melting, other crystal forms, the loss of a ligand and decomposition weren't calculated, so a value doesn't show that it can be sublimed. In a check against measurements, rev-vdW-DF2 met our marks for enthalpies and temperatures, but missed our mark for changes between like compounds. They're mostly halides, carbonyls, cyclopentadienyls and β-diketonates, with no amide or alkoxide. Some vibrations, single points and gases' shapes were redone after its first scores. On 69 measured crystals the enthalpy's mean error was 13% in rev-vdW-DF2, 13% in r²SCAN-D4, 19% in r²SCAN+rVV10 and 11% in PBE0-D4, with biases of +8%, +3%, +17% and +3%. Part of that is the measurements', as two of one compound differ by 13% on average, in the 39 that have several. In rev-vdW-DF2 the change between 92 like pairs was off by 14 kJ/mol (81% of its mean size), with the right sign in 40 of the 53 changes of 10 kJ/mol or more. On 29, the kelvins at which a measured pressure is reached were off by 8%, 12%, 8% and 12%, in that order of methods, and the pressures by a mean 1.0, 1.6, 1.0 and 1.7 powers of ten. For the 16 metal-organics, hypothetical packings included, log10 of the calculated pressure over the measured one averaged +1.2, +1.9, +0.1 and +2.4, and 9 M(acac)3's entropies of sublimation were 12 to 20% too high, which r²SCAN+rVV10's high enthalpies offset. Hypothetical packings were off by 24% in 25 enthalpies and 15% in 6 temperatures, in rev-vdW-DF2. The worst temperature, ZrBr4's, was off by -44%."], "members": [{"member": "Pd(C10H5F7NO)2 in P2_1/c, COD 4327865", "note": "Free Pd(C10H5F7NO)2 has 2 modes under 15 cm⁻¹ in size. Unless it's only a group's turning, such a mode swings too far in the harmonic model, and each may overstate the pressure two to four times.", "rev-vdW-DF2": 161.7, "r²SCAN-D4": 157.7, "r²SCAN+rVV10": 185.7, "PBE0-D4": 150.5}, {"member": "Pt(C10H5F7NO)2 in P2_1/c, hypothetical, packed as its analogue in COD 4327865", "note": "Free Pt(C10H5F7NO)2 has 2 modes under 15 cm⁻¹ in size. Unless it's only a group's turning, such a mode swings too far in the harmonic model, and each may overstate the pressure two to four times.", "rev-vdW-DF2": 163.2, "r²SCAN-D4": 157.3, "r²SCAN+rVV10": 185.5, "PBE0-D4": 152.1}], "agreement": {"margin": 2.0, "all methods": {"on_each_member's_sign": {"agree": 2, "disagree": 0}, "on_each_pair's_order": {"agree": 0, "disagree": 0, "too_close_to_tell": 1}}, "r²SCAN-D4 against rev-vdW-DF2": {"on_each_member's_sign": {"agree": 2, "disagree": 0}, "on_each_pair's_order": {"agree": 0, "disagree": 0, "too_close_to_tell": 1}, "mean_difference": -4.95, "mean_absolute_difference_as_percent_of_the_mean_size": 3.0, "mean_absolute_difference_in_changes_between_members_as_percent_of_their_mean_size": null}, "r²SCAN+rVV10 against rev-vdW-DF2": {"on_each_member's_sign": {"agree": 2, "disagree": 0}, "on_each_pair's_order": {"agree": 0, "disagree": 0, "too_close_to_tell": 1}, "mean_difference": 23.2, "mean_absolute_difference_as_percent_of_the_mean_size": 14.3, "mean_absolute_difference_in_changes_between_members_as_percent_of_their_mean_size": null}, "PBE0-D4 against rev-vdW-DF2": {"on_each_member's_sign": {"agree": 2, "disagree": 0}, "on_each_pair's_order": {"agree": 0, "disagree": 0, "too_close_to_tell": 1}, "mean_difference": -11.1, "mean_absolute_difference_as_percent_of_the_mean_size": 6.9, "mean_absolute_difference_in_changes_between_members_as_percent_of_their_mean_size": null}}}, {"quantity": "the temperature at which the crystal's vapour pressure is 133 Pa, in K", "methods_and_checks": ["Plane-wave PAW DFT in VASP 6.6.1, at 520 eV, without spin–orbit coupling. rev-vdW-DF2 relaxed the crystal, with its cell and in its starting symmetry unless a mode at Γ proved clearly unstable, and the free molecule. r²SCAN-D4, r²SCAN+rVV10 and, in all but the dearest crystals, PBE0-D4 are single points on those structures. The compound is taken to stay this crystal and to evaporate whole: melting, other crystal forms, the loss of a ligand and decomposition weren't calculated, so a value doesn't show that it can be sublimed. Every method shares rev-vdW-DF2's harmonic vibrations. The crystal has no thermal expansion or disorder, which overstates the entropy of sublimation and the pressure. The gas is ideal, with one conformer and any mirror image. Above its melting point the real pressure is the liquid's, which is lower. In a check against measurements, rev-vdW-DF2 met our marks for enthalpies and temperatures, but missed our mark for changes between like compounds. They're mostly halides, carbonyls, cyclopentadienyls and β-diketonates, with no amide or alkoxide. Some vibrations, single points and gases' shapes were redone after its first scores. On 69 measured crystals the enthalpy's mean error was 13% in rev-vdW-DF2, 13% in r²SCAN-D4, 19% in r²SCAN+rVV10 and 11% in PBE0-D4, with biases of +8%, +3%, +17% and +3%. Part of that is the measurements', as two of one compound differ by 13% on average, in the 39 that have several. In rev-vdW-DF2 the change between 92 like pairs was off by 14 kJ/mol (81% of its mean size), with the right sign in 40 of the 53 changes of 10 kJ/mol or more. On 29, the kelvins at which a measured pressure is reached were off by 8%, 12%, 8% and 12%, in that order of methods, and the pressures by a mean 1.0, 1.6, 1.0 and 1.7 powers of ten. For the 16 metal-organics, hypothetical packings included, log10 of the calculated pressure over the measured one averaged +1.2, +1.9, +0.1 and +2.4, and 9 M(acac)3's entropies of sublimation were 12 to 20% too high, which r²SCAN+rVV10's high enthalpies offset. Hypothetical packings were off by 24% in 25 enthalpies and 15% in 6 temperatures, in rev-vdW-DF2. The worst temperature, ZrBr4's, was off by -44%."], "members": [{"member": "Pd(C10H5F7NO)2 in P2_1/c, COD 4327865", "note": "Free Pd(C10H5F7NO)2 has 2 modes under 15 cm⁻¹ in size. Unless it's only a group's turning, such a mode swings too far in the harmonic model, and each may overstate the pressure two to four times.", "rev-vdW-DF2": 495.0, "r²SCAN-D4": 482.0, "r²SCAN+rVV10": 572.0, "PBE0-D4": 459.0}, {"member": "Pt(C10H5F7NO)2 in P2_1/c, hypothetical, packed as its analogue in COD 4327865", "note": "Free Pt(C10H5F7NO)2 has 2 modes under 15 cm⁻¹ in size. Unless it's only a group's turning, such a mode swings too far in the harmonic model, and each may overstate the pressure two to four times.", "rev-vdW-DF2": 509.0, "r²SCAN-D4": 490.0, "r²SCAN+rVV10": 582.0, "PBE0-D4": 473.0}], "agreement": {"margin": 5.0, "all methods": {"on_each_member's_sign": {"agree": 2, "disagree": 0}, "on_each_pair's_order": {"agree": 1, "disagree": 0}}, "r²SCAN-D4 against rev-vdW-DF2": {"on_each_member's_sign": {"agree": 2, "disagree": 0}, "on_each_pair's_order": {"agree": 1, "disagree": 0}, "mean_difference": -16.0, "mean_absolute_difference_as_percent_of_the_mean_size": 3.2, "mean_absolute_difference_in_changes_between_members_as_percent_of_their_mean_size": 42.9}, "r²SCAN+rVV10 against rev-vdW-DF2": {"on_each_member's_sign": {"agree": 2, "disagree": 0}, "on_each_pair's_order": {"agree": 1, "disagree": 0}, "mean_difference": 75.0, "mean_absolute_difference_as_percent_of_the_mean_size": 14.9, "mean_absolute_difference_in_changes_between_members_as_percent_of_their_mean_size": 28.6}, "PBE0-D4 against rev-vdW-DF2": {"on_each_member's_sign": {"agree": 2, "disagree": 0}, "on_each_pair's_order": {"agree": 1, "disagree": 0}, "mean_difference": -36.0, "mean_absolute_difference_as_percent_of_the_mean_size": 7.2, "mean_absolute_difference_in_changes_between_members_as_percent_of_their_mean_size": 0.0}}}]}